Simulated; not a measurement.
{"formula": "GeI2", "space_group": "P-3m1", "property": "the gap and the moments in a hybrid functional", "method": {"name": "a hybrid functional, starting from the crystal as relaxed in r²SCAN+rVV10", "program": "dft", "settings": {"hybrid": "B3LYP"}, "run_in": "B3LYP", "as_run": ["The DFT code calculated the crystal as relaxed in r²SCAN+rVV10, with no atom moved, in B3LYP, which has 20% exact exchange at every range, with parameters fitted to molecules."], "in_general": "Bands and any moments are made self-consistent in the hybrid from the ground state's magnetic order, with atoms held and without spin–orbit coupling. The less a crystal screens, the more exact exchange it needs. In our tests against 125 nonmagnetic solids' measured gaps, HSE06 was mostly nearer where PBE0 gave under 5 eV, which averaged 0.5 too wide. PBE0 was nearer above. Beyond 6.5 eV both fell short. The DFT code gives the levels and the moments, and our own scripts find the band edges among them.", "caveats": ["Spin–orbit coupling, which is left out, may narrow this gap. In our tests on 207 iodides, pooled over methods from PBE and r²SCAN to hybrids and G₀W₀, it took 0.2 eV off the gap in the median, and up to 0.5."]}, "notes": ["The DFT code calculated the crystal as relaxed in r²SCAN+rVV10, with no atom moved, in B3LYP, which has 20% exact exchange at every range, with parameters fitted to molecules."], "structure": {"cell": {"a": 4.223, "c": 6.895}, "sites": [["Ge", "1a", 0, 0, 0], ["I", "2d", "1/3", "2/3", 0.2534]], "relaxed_in": "r²SCAN+rVV10", "starting_structure": "a calculated one from the Materials Cloud three-dimensional crystals database, as copied in the data set Massive Atomic Diversity"}, "values": {"band_gap_by_B3LYP_in_eV": 3.06}, "notes_on_the_results": {"notes": ["Band gap (B3LYP): 3.06 eV, indirect, from a point near k = (0.1, 0, 0.42) to A. At their nearest, the two edges' k-points lie 0.19 Å⁻¹ apart. The least direct gap is 3.09 eV, at A. Spin–orbit coupling, which is left out, may narrow this gap. In our tests on 207 iodides, pooled over methods from PBE and r²SCAN to hybrids and G₀W₀, it took 0.2 eV off the gap in the median, and up to 0.5. r²SCAN+rVV10's own gap is 2.19 eV, and its least direct gap is 2.21 eV. Here k is in the reciprocal axes of the conventional cell."]}, "run_times": {"this_calculation": ["B3LYP single point with band energies (3 atoms, 144 k-points, bands at 3 k-points): 10 s on 16 vCPUs (AMD EPYC)."]}}